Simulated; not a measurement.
{"material": "A free film of non-polar orthorhombic (Pbcn) ZrO2 with (101) faces, 7 layers of cations thick, at its crystal's own lattice, bare", "series": ["A free film of non-polar orthorhombic (Pbcn) ZrO2 with (101) faces, at its crystal's own lattice, bare. What changes is the thickness.", "A free film of ZrO2 with faces that come from the fluorite cube's {110}, 7 layers of cations thick, at its crystal's own lattice, bare. What changes is the phase and its face.", "A free film of a compound in the phase non-polar orthorhombic (Pbcn) with (101) faces, 7 layers of cations thick, at its crystal's own lattice, bare. What changes is the compound."], "method": "Plane-wave PAW DFT in VASP 6.6.1, with static nuclei and a 600 eV cutoff, on a neutral periodic film of Zr14O28 with 14 Å of vacuum and a dipole correction. It was cut from the crystal's r²SCAN+rVV10 structure (indexed on a cell of 5.029, 5.615 and 5.183 Å at 90.0°, 90.0° and 90.0°), with a face of 5.615 × 7.222 Å at 90.0°. Energies are on a 2×1 k-mesh that is shifted off Γ. Levels are on a 2×2 one with Γ, which can miss a band's edge, and so are HSE06's energies, as differences from r²SCAN+rVV10's. One-shot HSE06 is HSE06's energy and levels on r²SCAN+rVV10's orbitals, without self-consistency. There is no vibrational energy, substrate or electrode. The learned potential PET-MAD, with an electrostatic term of ours, relaxed 799 arrangements of a face on 3 cuts of the crystal, with the inside held, and then 38 whole films. It also relaxed 6 starts made from the forms that like films take at another thickness or strain, in a smaller cell or in a like compound. With steps from PET-MAD, r²SCAN+rVV10 relaxed 4 structures, and this is the lowest that keeps the phase. The others ended +0.00, -0.01 and +0.04 eV from it. No larger cell was searched, and no other phase unless this film or a like one fell into it. Every atom was free, with no symmetry. The other functionals' values are single points on that structure and on its crystal's. By our own marks, a film keeps its phase if at most a twentieth of its middle layers' bonds break, as few are new, and as vectors they lie within 0.35 Å of the crystal's on average. A bond that moves by over 1.2 Å counts as broken.", "known_errors": ["r²SCAN+rVV10's bare surface energies, as means over Wulff shapes, against 17 measured on oxides, nearly all by calorimetry on powders: 28% off on average (our mark is 25%), and 7 are too large in size; the changes between them are 79% off (mark 50%), and 37 of 49 go the right way. This missed our marks. The measurements disagree too: monoclinic ZrO2 has 3.45 J/m² by its heat of solution (Radha et al., 2009), and 1.93 by that of adsorbing water (Drazin and Castro, 2015).", "r²SCAN+rVV10's shifts of the outer atoms, against 18 from diffraction on TiO2, Al2O3, MgO and ZnO: 64% off on average (our mark is 40%), and 12 are too large in size; 16 of 18 have the right sign. This missed our marks.", "The crystals' ionisation energies in HSE06, one-shot or self-consistent, against 9 from photoemission on oxides and GaN: 7% off on average (our mark is 10%), and 3 are too large in size; the changes between them are 71% off (mark 50%), and 24 of 27 go the right way. This missed our marks.", "A search with twice the effort, from another seed, found a lower form, by over 0.02 J/m², in 0 of 40 bare films that keep their phase. The largest gain was 0.00 J/m², or 0% of their mean surface energy.", "The records give the forms so found, but a film with no such start may have missed as much.", "In PBEsol, Quantum ESPRESSO's energies for each area differ from VASP's by 1.1% on average, in 82 of our bare films.", "On average over the 319 of our bare ZrO2 films that had both, one-shot HSE06 differs from self-consistent HSE06 by 0.2% in the energy for each area, +0.05 eV (+0.6%) in the ionisation energy and +0.12 eV (+2.4%) in the gap."], "doubts": ["Some of these results are doubtful; see the notes after them."], "thickness_at_the_crystal's_density_nm": 1.26, "r²SCAN+rVV10_phase": "Of the 54 bonds that its middle has as cut, it has broken 1, and it has made 2 new. As vectors they lie 0.24 Å from the crystal's. The coordination there is 5.7. So it keeps its phase.", "energies": {"about": "The film's energy over that of its crystal, for the area of its two faces, so it's their mean.", "surface_energy_J_per_m2": {"r²SCAN+rVV10": 1.717, "r²SCAN": 1.52, "PBEsol": 1.403, "LDA": 1.599, "one-shot HSE06": 1.47, "HSE06": 1.464, "spread_as_percent_of_the_main_value": 18}, "the_compound's_usual_phase": "monoclinic (P2₁/c)", "the_film's_energy_over_that_phase's_crystal_meV_per_cation": {"r²SCAN+rVV10": 763.2, "r²SCAN": 675.6, "PBEsol": 666.8, "LDA": 776.3, "one-shot HSE06": 639.9, "HSE06": 641.4}, "its_own_crystal's_part_of_that_meV_per_cation": {"r²SCAN+rVV10": 142.5, "r²SCAN": 125.9, "PBEsol": 159.5, "LDA": 198.1, "one-shot HSE06": 108.6, "HSE06": 112.1}}, "r²SCAN+rVV10_stress": {"about": "The film's stress beyond its crystal's, as the mean of its two faces. It's positive where a face would shrink, and x is along the cell's first axis.", "surface_stress_N_per_m": {"xx": 3.33, "yy": 4.44, "xy": -0.9}}, "levels_eV": {"the_top's_vacuum_over_the_bottom's": {"r²SCAN+rVV10": 0.6, "r²SCAN": 0.6, "PBEsol": 0.55, "LDA": 0.55, "HSE06": 0.66}, "about_the_edges": "Against the vacuum beside each face. The film's own edges are its last filled and first empty levels, wherever in the film they lie. The crystal's edges are those of the bulk, placed by the mean potential at the middle layers' cations, so they leave out surface states and confinement.", "the_film's_own_edges": {"r²SCAN+rVV10": {"top": {"ionisation_energy": 6.54, "electron_affinity": 2.76}, "bottom": {"ionisation_energy": 5.94, "electron_affinity": 2.16}, "gap": 3.78}, "one-shot HSE06": {"top": {"ionisation_energy": 7.28, "electron_affinity": 2.38}, "bottom": {"ionisation_energy": 6.68, "electron_affinity": 1.78}, "gap": 4.9}, "HSE06": {"top": {"ionisation_energy": 7.23, "electron_affinity": 2.5}, "bottom": {"ionisation_energy": 6.57, "electron_affinity": 1.84}, "gap": 4.73}}, "the_crystal's_edges": {"r²SCAN+rVV10": {"top": {"ionisation_energy": 6.78, "electron_affinity": 1.76}, "bottom": {"ionisation_energy": 6.18, "electron_affinity": 1.16}, "gap": 5.02}, "one-shot HSE06": {"top": {"ionisation_energy": 7.53, "electron_affinity": 1.25}, "bottom": {"ionisation_energy": 6.93, "electron_affinity": 0.65}, "gap": 6.28}, "HSE06": {"top": {"ionisation_energy": 7.51, "electron_affinity": 1.33}, "bottom": {"ionisation_energy": 6.85, "electron_affinity": 0.67}, "gap": 6.18}}}, "r²SCAN+rVV10_structure": {"about": "Coordinations are Hoppe's effective ones, with their weighted bond lengths. An anion's charge is Bader's, with its hydrogens'. A face's anions are those down to 1.2 Å under its outer layer of cations.", "space_group_within_0.05_A": "P1", "its_cut_leaves_two_like_faces": true, "the_crystal": {"coordination": 5.7, "bond_A": 2.096, "bader_charge_e": 2.69, "anions": ["8 O on 3 cations at 2.11 Å, -1.34 e"]}, "layers_of_cations_from_the_top": {"coordination": [5.1, 5.5, 5.7, 5.7, 5.7, 5.9, 5.2], "bond_A": [2.095, 2.118, 2.088, 2.098, 2.09, 2.146, 2.094], "bader_charge_e": [2.62, 2.66, 2.67, 2.69, 2.68, 2.67, 2.6]}, "spacings_between_them_A": [1.295, 2.079, 1.712, 1.782, 2.09, 1.253], "their_changes_from_the_crystal's_percent": [-28.2, 15.2, -5.2, -1.2, 15.8, -30.6], "each_face's_anions_and_any_foreign_ones_inside": {"top": ["2 O on 2 cations at 2.02 Å, -1.26 e", "3 O on 3 cations at 2.14 Å, -1.32 e"], "bottom": ["1 O on 2 cations at 2.03 Å, -1.29 e", "3 O on 3 cations at 2.17 Å, -1.33 e"]}, "cell_A": [[5.615, 0.0, 0.0], [0.0, 7.222, 0.0], [0.0, 0.0, 25.4]], "fractional_positions": {"O": "0.1011 0.9525 0.7235; 0.9885 0.4313 0.7089; 0.5547 0.0783 0.7084; 0.4370 0.4736 0.6991; 0.8467 0.7171 0.6563; 0.3602 0.7908 0.6418; 0.9273 0.1873 0.6346; 0.4172 0.2040 0.6247; 0.0819 0.4940 0.5811; 0.5824 0.5171 0.5761; 0.5883 0.9233 0.5612; 0.0791 0.9497 0.5551; 0.8918 0.2369 0.5088; 0.4027 0.2535 0.5020; 0.4050 0.6700 0.4896; 0.9007 0.6875 0.4852; 0.1026 0.9743 0.4410; 0.6136 0.0033 0.4255; 0.5927 0.4202 0.4201; 0.0952 0.4222 0.4105; 0.3832 0.7648 0.3662; 0.9126 0.7009 0.3594; 0.4253 0.1798 0.3464; 0.9047 0.1622 0.3457; 0.5381 0.5330 0.2967; 0.0651 0.4258 0.2855; 0.9772 0.9116 0.2795; 0.4372 0.9284 0.2765", "Zr": "0.1552 0.6922 0.6989; 0.2281 0.2004 0.6956; 0.7147 0.4397 0.6500; 0.6749 0.9695 0.6425; 0.2858 0.7222 0.5646; 0.1761 0.2273 0.5642; 0.6862 0.4649 0.4997; 0.7872 0.9641 0.4943; 0.1765 0.6916 0.4285; 0.3121 0.1970 0.4252; 0.7642 0.4331 0.3501; 0.6811 0.9307 0.3391; 0.2269 0.6866 0.2986; 0.1720 0.1484 0.2919"}}, "notes_on_the_results": {"doubts": ["ZrO2's free Pbcn crystal isn't quite a minimum in r²SCAN+rVV10. "]}, "run_times": ["a crystal's r²SCAN+rVV10 relaxation in VASP, with steps from PET-MAD, 10 runs (12 to 24 atoms): 274 to 1,537 s each on 16 vCPUs (AMD EPYC, Intel Xeon).", "a search of the faces with the learned potential PET-MAD, 4 runs (42 atoms): 128 to 308 s each on 16 vCPUs (AMD EPYC, Intel Xeon).", "a film's r²SCAN+rVV10 relaxation in VASP, with steps from PET-MAD, 4 runs (42 atoms): 304 to 506 s each on 16 vCPUs (AMD EPYC, Intel Xeon).", "relaxations with the learned potential PET-MAD, 2 runs (42 atoms): 33 to 48 s each on 8 vCPUs (AMD EPYC, Intel Xeon).", "a film's single points in VASP, in r²SCAN+rVV10, r²SCAN, PBEsol and the LDA, with Bader's charges by critic2 (42 atoms): 530 s on 16 vCPUs (Intel Xeon).", "a film's one-shot HSE06 single point in VASP, after one in r²SCAN+rVV10 (42 atoms): 666 s on 16 vCPUs (AMD EPYC).", "a film's HSE06 single point in VASP, after one in r²SCAN+rVV10 (42 atoms): 2,511 s on 32 vCPUs (AMD EPYC).", "a crystal's single points in VASP, in r²SCAN+rVV10, r²SCAN, PBEsol and the LDA, with Bader's charges by critic2 (12 atoms): 175 s on 8 vCPUs (Intel Xeon).", "a crystal's one-shot HSE06 single point in VASP, after one in r²SCAN+rVV10, 3 runs (12 atoms): 156 to 199 s each on 8 vCPUs (AMD EPYC, Intel Xeon).", "a crystal's HSE06 single point in VASP, after one in r²SCAN+rVV10, 3 runs (12 atoms): 838 to 1,148 s each on 32 vCPUs (AMD EPYC, Intel Xeon).", "a crystal's single points in VASP, in r²SCAN+rVV10, r²SCAN, PBEsol and the LDA, with Bader's charges by critic2, 2 runs (12 atoms): 179 to 256 s each on 16 vCPUs (AMD EPYC).", "a crystal's r²SCAN+rVV10 relaxation in VASP, with steps from PET-MAD, 2 runs (12 atoms): 330 to 446 s each on 8 vCPUs (Intel Xeon)."]}